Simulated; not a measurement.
{"formula": "TaW7", "space_group": "Im-3m", "property": "plasma frequency and Fermi velocity", "method": {"name": "r²SCAN", "program": "The DFT code and BoltzTraP2 26.3.1", "known_error": "In our tests on 28 metals, its plasma frequencies missed the measured ones by 13% in the median and were mostly too high, most of all in the magnets Fe and FeSn, at 1.7 and 2.6 times the measured."}, "notes": ["BoltzTraP2 interpolated the bands from 413 irreducible k-points. The sums over the Fermi surface are at 300 K, without spin–orbit coupling. The plasma frequency is Drude's, unscreened. All electrons are taken to have one mean free path λ, which isn't calculated. Correlations that make electrons heavier are left out."], "values": {"plasma_frequency_eV": 7.03, "rms_fermi_velocity_1e5_m_per_s": 9.53, "resistivity_times_mean_free_path_1e-16_ohm_m2": 10.2}, "structure": {"cell": {"a": 6.361}, "sites": [["Ta", "2a", 0, 0, 0], ["W", "6b", 0, 0.5, 0.5], ["W", "8c", 0.25, 0.25, 0.25]], "relaxed_in": "r²SCAN", "starting_structure": "an ordered model of a disordered alloy, made by putting other elements into a structure from the Materials Project or the Crystallography Open Database and relaxing it with the learned potential PET-OMat"}, "ground_state": {"method": "r²SCAN", "program": "dft", "energy_above_hull_meV_per_atom": 2, "magnetic_order": "none"}, "run_times": {"this_property": ["r²SCAN single point with band energies, 3 runs (8 atoms, 7×7×7 k-mesh): from 7 s (bands at 35 k-points) to 10 s (bands at 165 k-points) on 4 vCPUs (AMD EPYC), summing to 25 s.", "r²SCAN single point with band energies, 4 runs (8 atoms, 7×7×7 k-mesh): from 6 s (bands at 320 k-points) to 10 s (bands at 413 k-points) on 16 vCPUs (AMD EPYC), summing to 31 s.", "BoltzTraP2, band interpolation and Boltzmann transport, 4 runs (8 atoms, 12 bands): from 14 s (72 irreducible k-points) to 30 s (413 irreducible k-points) on 4 vCPUs (Intel Xeon), summing to 77 s.", "Together these used 15 vCPU-minutes."]}}